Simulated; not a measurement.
{"formula": "MgZnO2", "space_group": "Pna2_1", "property": "effective masses", "method": {"name": "r²SCAN without spin–orbit coupling or phonons, as the bare bands' conductivity masses, averaged over each edge's carriers at 300 K", "program": "The DFT code and BoltzTraP2 26.3.1"}, "notes": ["A carrier's mass is the harmonic mean over directions.", "The distance to the next band is the least at one k-point, among the states within 0.1 eV of the edge.", "The remaining notes are on the crystal's structure and ground state.", "The gap in r²SCAN is typically 20 to 30% too narrow, by our tests."], "caution": "Some of these results are doubtful; see the notes after them.", "values": {"electron_mass_mₑ": 0.32, "electron_masses_by_direction_mₑ": {"along c": 0.32, "along b": 0.32, "along a": 0.32}, "electron_density_of_states_mass_mₑ": 0.31, "effective_density_of_conduction_states_at_300_K_per_cm3": 4.4e+18, "conduction_bottom_at": "Γ", "distance_to_the_next_conduction_band_eV": 3.88, "hole_mass_mₑ": 3.9, "hole_masses_by_direction_mₑ": {"along c": 3.4, "along a": 3.8, "along b": 4.5}, "hole_density_of_states_mass_mₑ": 5.1, "effective_density_of_valence_states_at_300_K_per_cm3": 2.9e+20, "valence_top_at": "Γ", "distance_to_the_next_valence_band_eV": 0.0}, "structure": {"cell": {"a": 5.645, "b": 6.495, "c": 5.151}, "sites": [["Mg", "4a", 0.0864, 0.1249, 0], ["Zn", "4a", 0.0825, 0.6251, -0.0002], ["O", "4a", 0.0831, 0.1232, 0.6162], ["O", "4a", 0.0825, 0.6267, 0.6139]], "relaxed_in": "r²SCAN", "starting_structure": "a calculated one from the Alexandria database"}, "ground_state": {"method": "r²SCAN", "program": "dft", "energy_above_hull_meV_per_atom": 52, "magnetic_order": "none"}, "notes_on_the_results": {"on_the_method": {"known_error": "We have no test on bands as narrow as its holes', whose masses depend strongly on the functional, and whose real carriers often hop as small polarons, while in our tests the electrons' masses of 12 semiconductors were 8% off HSE06's."}}, "run_times": {"this_property": ["r²SCAN single point with band energies, 2 runs (16 atoms, 48 k-points): 35 s (bands at 59 k-points) and 46 s (bands at 63 k-points) on 4 vCPUs (Intel Xeon).", "r²SCAN single point with band energies, 4 runs (16 atoms, 48 k-points): from 25 s (bands at 125 k-points) to 49 s (bands at 320 k-points) on 16 vCPUs, summing to 2.5 min.", "BoltzTraP2, band interpolation and Boltzmann transport (16 atoms, 7 bands, 449 irreducible k-points): 19 s on 4 vCPUs (AMD EPYC).", "Together these used 47 vCPU-minutes."]}}